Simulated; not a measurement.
{"formula": "RbCaCoBr5", "space_group": "C2/c", "property": "relaxed structure and formation energy", "method": {"name": "r²SCAN+U+rVV10 (U = 2.3 eV on Co)", "program": "dft", "known_error": "On oxides and halides with a U in our tests, it missed measured formation enthalpies by 0.03 eV per atom and volumes by 2% on average. Its competing phases and elements may have used any of our builds. Put on one zero, their energies agreed within 0.13 meV per atom in nine of ten, but about one magnetic run in fifty ended in another state."}, "notes": ["A learned potential took the relaxation's first steps, and DFT finished it. No distortion of lower symmetry was looked for, except any that an order of spins or orbitals brings, so the crystal may be unstable against one.", "The hull is built from a list of measured and predicted phases of these elements, in the same method. Most of those were relaxed by a learned potential and then loosely by DFT, which in a few left the potential's cell as it was.", "The energies of the metals with a U, and of O₂, F₂ and Cl₂, each have a shift that is fitted to measured formation enthalpies.", "A label such as Br1 counts that element's sites, in the structure's order.", "The formation energy is relative to bcc Rb, fcc Ca, Co's fitted energy and solid Br₂.", "Our list of phases has no other structure of this formula, so none was compared.", "Its gap is called direct or indirect in the zone of the magnetic cell, which is twice as large as the crystal's primitive cell and folds its bands.", "In our tests on five chlorides and bromides, the gap in r²SCAN with a U was up to 1.5 eV too narrow.", "r²SCAN+U+rVV10 can choose the wrong magnetic order, or give one to a crystal that really has none."], "caution": "Some of these results are doubtful; see the notes after them.", "values": {"formation_energy_eV_per_atom": -1.597, "energy_above_hull_meV_per_atom": 45, "band_gap_eV": 3.41, "gap_is_direct": false, "least_direct_gap_eV": 3.43, "density_g_per_cm3": 3.57, "volume_Å3_per_atom": 33.93, "magnetic_order": "antiferromagnetic", "kind_of_order_is_decided_in_this_method": false, "net_moment_μB_per_formula_unit": 0.0, "dimensions_of_bonding": 3, "is_polar": false, "nearest_neighbours_Å": {"Co–Br": 2.42, "Ca–Br": 2.76, "Rb–Br": 3.3}, "neighbours": {"Rb": "9 Br (5 at 3.30 to 3.43 and 4 at 3.90 to 4.16 Å) and 1 Co at 4.14 Å", "Ca": "6 Br (2 at 2.76, 2 at 2.93 and 2 at 2.96 Å) [CaBr₆ octahedron, angles 83 to 97°]", "Co": "4 Br (2 at 2.42 and 2 at 2.44 Å) [CoBr₄ tetrahedron, angles 102 to 114°]", "Br1": "2 Ca at 2.76 Å (132° apart) and 1 Rb at 3.30 Å", "Br2": "1 Co at 2.42 Å, 1 Ca at 2.93 Å and 2 Rb at 3.36 and 3.90 Å", "Br3": "1 Co at 2.44 Å, 1 Ca at 2.96 Å and 2 Rb at 3.43 and 4.16 Å"}, "lowest_mixture_of_other_formulas": [{"formula": "RbCaBr3", "space_group": "Cmcm", "share_of_atoms": 0.625, "formation_energy_eV_per_atom": -2.219, "structure_is_by_analogy": true}, {"formula": "CoBr2", "space_group": "P-3m1", "share_of_atoms": 0.375, "formation_energy_eV_per_atom": -0.679, "structure_is_from": "the Materials Project"}], "energy_above_that_mixture_meV_per_atom": 45}, "structure": {"cell": {"a": 9.349, "b": 12.505, "c": 10.083, "beta": 112.9}, "sites": [["Rb", "4e", 0, 0.3532, 0.25], ["Ca", "4a", 0, 0, 0], ["Co", "4e", 0, 0.6843, 0.25], ["Br", "4e", 0, 0.0891, 0.25], ["Br", "8f", 0.1206, 0.2101, 0.6211], ["Br", "8f", 0.1807, 0.4251, 0.9429]], "relaxed_in": "r²SCAN+U+rVV10 (U = 2.3 eV on Co)", "before_relaxation": {"source": "a calculated one from the Alexandria database", "space_group": "C2/c", "cell": {"a": 9.657, "b": 12.71, "c": 10.414, "beta": 114.02}, "sites": [["Rb", "4e", 0, 0.3464, 0.25], ["Ca", "4a", 0, 0, 0], ["Co", "4e", 0, 0.6845, 0.25], ["Br", "4e", 0, 0.0824, 0.25], ["Br", "8f", 0.1118, 0.2109, 0.6232], ["Br", "8f", 0.1808, 0.4268, 0.9286]]}}, "notes_on_the_results": {"notes": ["The lowest orders that were compared lie within 1 meV per magnetic atom of each other, so in this method the crystal would order only below about 10 K, if at all, unless other pairs of spins couple more strongly.", "Through its 6 Br, Ca shares corners with 2 Ca (Ca–Br–Ca 132°) and 4 Co. Through its 4 Br, Co shares corners with 4 Ca. That count leaves out Rb.", "The magnetic order is undecided, since the lowest states are too close to rank with confidence.", "The gap depends on the order: in r²SCAN+U+rVV10 and on the same k-points, another state, with a net moment of 3.0 μB per formula unit, has a gap that is 0.16 eV narrower.", "Occupations of the d shells' natural orbitals, out of 1 for each spin, with U = 2.3 eV on Co: Co, majority 1.00 × 5 and minority 1.00, 0.99, 0.12, 0.11, 0.10.", "The electrons with a U may settle in several states, and this is the lowest that a search found in this cell."]}, "run_times": {"relaxation_and_ground_state": ["The learned potential PET-OMat, first guess at the structure, which DFT may not use (16 atoms): 6 s on 4 vCPUs (Intel Xeon).", "r²SCAN+U+rVV10 single point, 20 runs (spin-polarised): from 10 s (16 atoms, 3×3×3 k-mesh, light settings) to 80 s (32 atoms, 48 k-points) on 16 vCPUs (Intel Xeon), summing to 8.3 min.", "r²SCAN+U+rVV10 single point (16 atoms, 3×3×3 k-mesh, light settings): 24 s on 4 vCPUs (Intel Xeon).", "r²SCAN+U+rVV10 search for the lowest filling of the orbitals (16 atoms, 9 k-points, spin-polarised, light settings): 2.2 min on 4 vCPUs (Intel Xeon).", "r²SCAN+U+rVV10 search for the lowest filling of the orbitals (32 atoms, 4 k-points, spin-polarised, light settings): 48 s on 16 vCPUs (Intel Xeon).", "r²SCAN+U+rVV10 relaxation (16 atoms, 3×3×3 k-mesh, spin-polarised, 6 steps): 38 s on 16 vCPUs (Intel Xeon).", "r²SCAN+U+rVV10 single point with band energies, 2 runs (32 atoms, 48 k-points, spin-polarised): 87 s (bands at 34 k-points) and 2.9 min (bands at 65 k-points) on 16 vCPUs (Intel Xeon).", "Together these used 3.9 vCPU-hours."]}}